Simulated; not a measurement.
{"film": "amorphous In–Ga–Zn oxide (In:Ga:Zn = 3:1:2)", "defect": "one N in place of an O", "series": "N atoms in place of O in amorphous In–Ga–Zn oxide (In:Ga:Zn = 3:1:2), from site to site", "method": "Plane-wave PAW DFT in our DFT code, at the one k-point (¼, ¼, ¼) and at the film's own fixed lattice. r²SCAN found the structures, with the middle of a smooth cutoff at 330 eV in the searches and then at 540 eV. HSE06, DD-PBE0 and HISS are single points at those structures, at 510 eV. DD-PBE0 has 1/ε∞ = 0.26 of exact exchange, by the film's calculated ε∞, and HISS is a double range-separated hybrid. An even number of electrons was relaxed without spin, and then tested for a lower magnetic state in r²SCAN, but not in the hybrids. \"HSE06, relaxed\" is no single point, but has each structure converged again in HSE06. At each charge DFT relaxed starting structures about the site. Where a first round of those gave a form of the wanted sort, with an even number of electrons, a learned potential proposed more. The lowest form of that sort was taken, which needn't be the lowest in the cell. Where hops were searched, it then settled, step by step, into any lower minimum that it reaches with its charge kept, either over less than 0.2 eV or, if that minimum is no hop away, by a way no higher than its lowest hop. The film wasn't annealed about it. At −1 it's the ion N³⁻ at the chosen O's site, or within 2.5 Å of it. At 0 that N has one hole, and at +1 it's bonded to a neighbouring O, wherever the two then lie. A lone N with two holes, or one that is bonded to several O, wasn't searched. A single hole counts as trapped if two atoms have at least 0.45 of its spin in r²SCAN, by Hirshfeld's moments. r²SCAN tends to spread a hole, and to distort the film too little about it. It may find none where a hybrid would, and the hybrids' single points may bind one too weakly. That, or a missed form, would make the correlation energy U too low. A formation energy has the Fermi level at the same method's conduction edge, counts N from ½N₂ and O from ½O₂ at rest, and has Kumagai and Oba's correction for a charge's images. A level (q/q′) is the Fermi level at which those charges' lowest forms tie. Unless they say otherwise, levels are counted from the same method's conduction edge in the perfect cell, with its atoms at rest, so a positive one is in the band. The valence edge is that cell's highest filled level, and a level under it means that the holes would rather be in the band. Two charges' forms may lie at different places, and what is calculated from both then includes the energy of that move. The edges are from a 2×2×2 mesh through Γ. Electrons that spread over more than a quarter of the atoms are the band's, and give no value. Atoms' charges and spins, lengths and harmonic wavenumbers are r²SCAN's, the last with all but the defect's own atoms held. A free energy adds the ideal gases, those atoms' modes and an O₂'s spin states, less the chosen O's three modes for each O of the film that those atoms include or replace, and no other change in the film's vibrations or edges. To see whether the glass itself had relaxed, each of r²SCAN's forms was undone and relaxed, which can miss a gain. A form one hop away wasn't, and may include one. It's the end of a hop that was recorded, and others may end lower. In, Ga and Zn count as bonded to O, F or N within 2.65, 2.35 and 2.5 Å, and to Cl within 0.35 more. Two anions are bonded within 2.1 Å, or 2.3 with Cl. A metal's count of O leaves out an added O₂. Its bond to O is broken or made if it passes that length by 0.15 Å on both sides. Coordinates are in Å from the middle of the defect's anions, or from the O that has most of a lone hole, as are a form's distances to the chosen site and to other forms. The film's change leaves out any atom that is added or taken out, with its bonds.", "film's_making": "The film is modelled by 7 cubic, periodic and stoichiometric cells of 168 atoms, with no surface and no hydrogen of their own. A learned potential cooled each from a melt, at 10 K/ps from 1,900 to 700 K, at no pressure. 1 more of this film's cells was dropped for beginning to crystallise. r²SCAN relaxed the cells to zero pressure, though a cube keeps a shear stress of about 1 GPa, and aged them: it put a vacancy (neutral, and +2) or a proton at each O, or a hydride beside each metal atom, relaxed, undid that and relaxed again, and kept any form that was over 0.04 eV lower with no O–O or metal–metal bond. A wider search can still find lower ones. A sputtered or ALD film isn't made so, and its structure may differ.", "known_errors": "At 30 sites of ten such defects in three compositions, r²SCAN's search was repeated with up to twice the starts and other random shakes. Of their 55 forms, 51 kept their energy within 0.05 eV. The other four differed by 0.3 to 0.5 eV (20 to 35% of r²SCAN's mean gap), two each way, so a search can miss a lower form. In cells four times as large, relaxed again in r²SCAN at the lower cutoff and with no new search, 55 formation energies moved by 0.13 eV, and 39 levels by 0.12 (root mean squares; both about 9% of that gap). Those of charged added O, of two holes and of two trapped electrons moved by up to 0.5. At the same structures, 16 r²SCAN levels differed in VASP by 0.04 eV, and 47 formation energies by 0.08 (root mean squares; 3 and 6% of that gap). From each method's conduction edge, 27 two-electron levels of added O, and of N, F or Cl in an O's place, lay on average 0.60 eV higher in r²SCAN than in the RPA with G₀W₀'s edge, and 0.42 higher in HSE06 (20 and 14% of G₀W₀'s gap). DD-PBE0's and HISS's differed from the RPA's by 2 and 4% of it (root mean squares).", "lab_check": "No energy or level of this defect in an amorphous film was compared with a measurement, so those and their trends with composition are unchecked. In crystals, the enthalpies of making Zn₃N₂, GaN and InN from their metals' oxides and N₂, with O₂ given off, were compared with measured ones, at 298 K and with r²SCAN's harmonic modes. HSE06's were 8% too low (0.39 eV for each N; a root mean square), which misses our bar of 0.2 eV, DD-PBE0's 8%, r²SCAN's 6% and HISS's 3%. HSE06's changes between metals were off by 22% of the measured changes, within our bar of 50%. In crystalline ZnO, the (0/−1) level's depth under the conduction edge was compared with a measured optical threshold. HSE06's was 45% too shallow (0.95 eV), which misses our bar of 0.3 eV, r²SCAN's 72%, DD-PBE0's 30% and HISS's 27%, though a threshold can overstate a level's depth. There HSE06 puts most of the neutral form's hole on N, as is observed. The level's change between oxides is unchecked. HSE06's gap of amorphous InGaZnO₄ is 21% under measured ones, and DD-PBE0's and HISS's are 8 to 9% over.", "cell": {"atoms": "In36 Ga12 Zn24 O96", "side_Å": 12.97, "film's_density_g/cm³": 6.19}, "site": "cell 1, site 120 (In2Zn2), an O that was chosen at random, apart from its cell's others, though its defect then led to a lower form of the cell", "that_O_in_the_perfect_film": {"its_metals_(and_how_many_O_each_has)": "Zn at 1.93 Å (4 O), In at 2.17 Å (5 O), Zn at 2.22 Å (5 O), In at 2.26 Å (6 O)", "Bader_charge_e": -1.28, "electron's_potential_energy_over_the_mean_at_O_eV": 0.44, "atoms_within_3.5_Å_of_it_xyz": "O 0.00 0.00 0.00; Zn -1.72 -0.15 0.86; In 0.70 1.50 -1.41; Zn 0.94 -1.62 1.20; In -0.74 -1.54 -1.48; O -0.84 -2.59 0.41; O -2.60 -0.64 -1.02; O -0.18 0.19 -2.87; O 0.67 -0.66 2.89; O 2.63 0.81 -1.30; Ga 1.10 1.10 2.67; O 2.25 1.67 1.35; O 1.11 -2.04 -2.29; O 0.24 3.27 -0.22; O -0.49 2.04 2.54; O 2.92 -1.21 1.00; O -2.84 1.55 0.83; Ga 3.30 0.48 0.38"}, "cell's_gap_eV": {"r²SCAN": 0.92, "HSE06": 2.01, "DD-PBE0": 2.79, "HISS": 2.87, "HSE06, relaxed": 2.08}, "calculated_static_permittivity_in_the_correction": 13.9, "charges": [{"charge": "+1", "starting_structures": "34", "it_is": "N bonded to an O", "bonds": ["O–N at 1.480 Å"], "its_anions": [{"atom": "O", "its_metals_(and_how_many_O_each_has)": "Ga at 2.00 Å (5 O), Zn at 2.03 Å (5 O)", "Bader_charge_e": -0.88}, {"atom": "N", "its_metals_(and_how_many_O_each_has)": "Zn at 1.93 Å (3 O), In at 2.19 Å (4 O), In at 2.26 Å (5 O)", "Bader_charge_e": -0.85}], "from_the_chosen_site_Å": 0.73, "film's_change": {"furthest_move": "O by 2.95 Å", "move_over_0.5_Å": "10 O, 4 In and 2 Zn", "bonds_broken": "10 In–O and 4 Zn–O", "bonds_made": "5 In–O, 1 Ga–O and 4 Zn–O"}, "atoms_within_3.5_Å_xyz": "O 0.45 -0.23 0.54; N -0.45 0.23 -0.54; Zn -2.22 -0.01 0.21; Ga 0.89 1.01 2.04; Zn 0.14 -1.90 1.66; In 0.44 1.65 -1.95; In -1.06 -1.42 -1.96; O -1.35 -2.49 -0.06; O -0.96 1.78 2.06; O 2.12 1.86 0.87; O 2.40 0.97 -1.83; Ga 3.15 0.68 -0.16; O 1.18 -0.67 2.97; O -2.86 -0.90 1.75; O -3.00 -0.47 -1.72", "its_own_atoms'_wavenumbers_cm⁻¹": [833, 638, 504, 410, 366, 270], "highest_filled_Kohn–Sham_level,_where_it's_over_the_valence_edge_and_lies_at_the_defect,_from_the_conduction_edge_eV": {"r²SCAN": -0.33, "HSE06": -1.21, "DD-PBE0": -1.99, "HISS": -2.0, "HSE06, relaxed": -1.2}, "formation_energy_eV": {"r²SCAN": 5.07, "HSE06": 5.2, "DD-PBE0": 5.58, "HISS": 5.98, "HSE06, relaxed": 5.22}, "of_which_the_images'_correction_in_r²SCAN_eV": 0.06, "to_add_for_a_free_energy_eV": {"against": "1 bar of N₂ and 0.2 bar of O₂"}}, {"charge": "0", "starting_structures": "10, of which 3 shared their charge with a band, or had no bond to hold it", "its_anions": [{"atom": "N", "its_metals_(and_how_many_O_each_has)": "Zn at 1.93 Å (3 O), Zn at 2.10 Å (4 O), In at 2.22 Å (4 O), In at 2.47 Å (5 O)", "Bader_charge_e": -1.16, "spin": 0.71}], "atoms_with_at_least_0.1_of_the_hole's_spin": [{"atom": "N", "its_metals_(and_how_many_O_each_has)": "Zn at 1.93 Å (3 O), Zn at 2.10 Å (4 O), In at 2.22 Å (4 O), In at 2.47 Å (5 O)", "Bader_charge_e": -1.16, "spin": 0.71, "is_the_defect's_own_atom": true}], "from_the_chosen_site_Å": 0.14, "film's_change": {"furthest_move": "O by 0.18 Å"}, "atoms_within_3.5_Å_xyz": "N 0.00 0.00 0.00; Zn -1.77 -0.16 0.76; Zn 0.96 -1.52 1.07; In 0.65 1.49 -1.51; In -0.85 -1.63 -1.65; O -1.06 -2.65 0.21; O -2.64 -0.63 -1.15; O -0.26 0.15 -2.95; O 0.67 -0.65 2.83; O 2.18 1.67 1.23; Ga 1.06 1.12 2.59; O 2.61 0.84 -1.41; O -0.52 2.06 2.44; O 2.97 -1.17 0.93; Ga 3.27 0.50 0.26; O 1.03 -2.06 -2.40; O 0.18 3.31 -0.33; O -2.91 1.55 0.72", "formation_energy_eV": {"r²SCAN": 4.69, "HSE06": 4.79, "DD-PBE0": 4.8, "HISS": 4.9, "HSE06, relaxed": 4.79}}, {"charge": "−1", "starting_structures": "21", "it_is": "a nitride ion", "its_anions": [{"atom": "N", "its_metals_(and_how_many_O_each_has)": "Zn at 1.91 Å (3 O), Zn at 1.99 Å (3 O), In at 2.17 Å (4 O), In at 2.22 Å (5 O)", "Bader_charge_e": -1.5}], "from_the_chosen_site_Å": 0.2, "film's_change": {"furthest_move": "O by 0.52 Å", "move_over_0.5_Å": "1 O", "bonds_broken": "1 Zn–O"}, "atoms_within_3.5_Å_xyz": "N 0.00 0.00 0.00; Zn -1.74 0.00 0.79; Zn 1.06 -1.23 1.15; In 0.65 1.54 -1.38; In -0.81 -1.41 -1.51; O -1.33 -2.65 0.16; O -2.71 -0.44 -1.17; O -0.23 0.35 -2.96; O 0.75 -0.46 2.98; O 2.64 0.98 -1.33; Ga 1.09 1.30 2.64; O 2.26 1.87 1.33; O 0.98 -1.95 -2.44; O -0.51 2.23 2.50; O 3.07 -0.97 1.07; Ga 3.32 0.69 0.34; O -2.90 1.71 0.77; O 0.19 3.46 -0.27", "its_own_atoms'_wavenumbers_cm⁻¹": [613, 537, 420], "highest_filled_Kohn–Sham_level,_where_it's_over_the_valence_edge_and_lies_at_the_defect,_from_the_conduction_edge_eV": {"r²SCAN": -0.32, "HSE06": -1.12, "DD-PBE0": -1.88, "HISS": -1.83, "HSE06, relaxed": -1.22}, "formation_energy_eV": {"r²SCAN": 4.59, "HSE06": 4.41, "DD-PBE0": 4.09, "HISS": 4.23, "HSE06, relaxed": 4.37}, "of_which_the_images'_correction_in_r²SCAN_eV": 0.11, "to_add_for_a_free_energy_eV": {"against": "1 bar of N₂ and 0.2 bar of O₂"}}], "between_the_charges'_forms_in_r²SCAN_Å": {"+1 and 0": 0.6, "+1 and −1": 0.6, "0 and −1": 0.2}, "levels_from_the_conduction_edge_eV": {"(+1/−1)": {"r²SCAN": -0.24, "HSE06": -0.4, "DD-PBE0": -0.75, "HISS": -0.87, "HSE06, relaxed": -0.43}, "(+1/0)": {"r²SCAN": -0.38, "HSE06": -0.41, "DD-PBE0": -0.78, "HISS": -1.08, "HSE06, relaxed": -0.43}, "(0/−1)": {"r²SCAN": -0.1, "HSE06": -0.39, "DD-PBE0": -0.71, "HISS": -0.66, "HSE06, relaxed": -0.42}}, "those_levels_over_the_valence_edge_eV": {"(+1/−1)": {"r²SCAN": 0.68, "HSE06": 1.61, "DD-PBE0": 2.05, "HISS": 2.0, "HSE06, relaxed": 1.65}, "(+1/0)": {"r²SCAN": 0.54, "HSE06": 1.6, "DD-PBE0": 2.01, "HISS": 1.79, "HSE06, relaxed": 1.65}, "(0/−1)": {"r²SCAN": 0.82, "HSE06": 1.62, "DD-PBE0": 2.08, "HISS": 2.21, "HSE06, relaxed": 1.65}}, "correlation_energy_U,_the_second_electron's_level_less_the_first's_eV": {"r²SCAN": 0.28, "HSE06": 0.02, "DD-PBE0": 0.07, "HISS": 0.42, "HSE06, relaxed": 0.01}, "stablest_of_these_charges_at_the_conduction_edge,_before_any_hop": {"r²SCAN": "−1", "HSE06": "−1", "DD-PBE0": "−1", "HISS": "−1", "HSE06, relaxed": "−1"}, "those_methods_agree_on_it": true, "notes": ["Adding this defect and undoing it lowered the cell by 0.23 eV in r²SCAN, so the search began again from the lower cell, in which the chosen O may have moved, and all values are counted from that.", "At charge +1, a lower form was kept from the search before that. Its film's change may include the difference between the two cells.", "At charge +1, the film doesn't go back once the defect is undone, but in r²SCAN stays 0.12 eV over where it began."], "note_on_the_runs": "A run of rough relaxations has up to four, with the time of all and the steps of the longest.", "run_times": ["rough r²SCAN relaxations of a search, in our DFT code, 90 runs (168 atoms): 70 to 3,345 s each on 4 vCPUs (AMD EPYC, Intel Xeon).", "relaxations with a learned potential, and not DFT, 6 runs (168 atoms): 5 to 7 s each on one shared H100.", "r²SCAN relaxation and single point, in our DFT code, 6 runs (168 atoms): 193 to 718 s each on 8 vCPUs (AMD EPYC, Intel Xeon).", "single points in HSE06, DD-PBE0, HISS, with the search for lower states, in our DFT code, 4 runs (168 atoms): 40 to 120 s each on one H100.", "HSE06 relaxation and single point, in our DFT code, 3 runs (168 atoms): 29 to 41 s each on one H100.", "r²SCAN force constants by finite differences, in our DFT code, 3 runs (168 atoms): 219 to 480 s each on 8 vCPUs (AMD EPYC, Intel Xeon).", "HSE06 relaxation and single point, in our DFT code (168 atoms): 3,148 s on 16 vCPUs (AMD EPYC 9755).", "the molecule N₂ in each method, with its modes, in our DFT code (2 atoms): 130 s on 8 vCPUs (AMD EPYC).", "the molecule O₂ in each method, in our DFT code (2 atoms): 46 s on one H200.", "rough r²SCAN relaxations of a search, in our DFT code (168 atoms): 13 s on one H200.", "single points in r²SCAN, HSE06, DD-PBE0, HISS, with the search for lower states, in our DFT code (168 atoms): 155 s on one H100.", "single points in HSE06, with the search for lower states, in our DFT code (168 atoms): 43 s on one H100.", "r²SCAN relaxation and single point, in our DFT code (168 atoms): 13 s on one H200."]}